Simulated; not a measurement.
{"formula": "Li8Sb2Te", "space_group": "Immm", "property": "refractive index and optical absorption", "method": {"name": "r²SCAN by independent particles, moved to HSE06's gap, without excitons, local fields, phonons or spin–orbit coupling", "program": "dft", "known_error": "In our tests on 54 crystals with direct gaps over 1.2 eV, it missed the refractive index measured below the gap by 3% on average, while Abbe numbers were about a quarter too high, and absorption near the edge was often only half the measured."}, "notes": ["If p, d or f levels of Sb and Te form a band edge, spin–orbit coupling mixes them, which can brighten a weak or forbidden transition, though not one that parity forbids, and can shrink the spread between polarisations.", "The onsets share the error of HSE06's gap. In our tests on 150 semiconductors to which it gave 1 to 4 eV, HSE06 missed the measured gap by 0.3 eV on average, and was up to about 1 eV too narrow in ionic ones.", "Coordinates of k are in the reciprocal axes of the conventional cell.", "The remaining notes are on the crystal's structure and ground state.", "The gap in r²SCAN is typically 20 to 30% too narrow, by our tests.", "With spin–orbit coupling a gap in r²SCAN is usually too narrow, so it needn't be nearer the real one than the gap without."], "caution": "Some of these results are doubtful; see the notes after them.", "structure": {"cell": {"a": 4.646, "b": 6.481, "c": 14.038}, "sites": [["Li", "4g", 0, 0.2785, 0], ["Li", "4i", 0, 0, 0.1846], ["Li", "8l", 0, 0.236, 0.3435], ["Sb", "4j", 0.5, 0, 0.324], ["Te", "2b", 0, 0.5, 0.5]], "relaxed_in": "r²SCAN", "starting_structure": "a calculated one from the Alexandria database"}, "values": {"refractive_index_at_long_wavelengths": 2.71, "electronic_permittivity": 7.35, "refractive_index_at_589_nm": 3.08, "refractive_index_at_589_nm_by_polarisation": {"along a": 2.99, "along b": 3.2, "along c": 3.05}, "birefringence_at_long_wavelengths": 0.071, "birefringence_at_589_nm": 0.209, "abbe_number": null, "onset_of_direct_absorption_at_1_per_μm_eV": 2.22, "onset_above_band_gap_eV": 0.79, "onset_of_direct_absorption_at_10_per_μm_eV": 3.09, "direct_absorption_at_589_nm_per_μm": 0.18, "efficiency_of_an_ideal_solar_cell_0.5_μm_thick_by_direct_absorption_percent": 11.2}, "ground_state": {"method": "r²SCAN", "program": "dft", "energy_above_hull_meV_per_atom": 23, "magnetic_order": "none"}, "notes_on_the_results": {"notes": ["Every transition is moved up by 0.12 eV, which makes the least direct gap 1.43 eV, as in HSE06. That is also its band gap.", "The transition across r²SCAN's least direct gap, at the zone-boundary point k = (0, 0, 1), is forbidden or nearly so: its Kane energy 2|p|²/m is under 0.01 eV. The first transition at that point whose mean Kane energy is 1 eV or more lies 1.87 eV higher.", "Direct absorption that is under 1 per μm, but can still matter in a thick piece, begins at the least direct gap of 1.43 eV.", "Some polarisation reaches 1 per μm at 2.17 eV, and at 2.68 eV all of them do, a spread of 0.51 eV. By axis, it is first reached at 2.68 eV along a, 2.17 eV along b and 2.29 eV along c.", "Up to 8 eV, the mean ε₂, smoothed by 0.1 eV, has a peak of 24 at 4.2 eV.", "Light of 589 nm lies above the direct gap, so the index there is the real part of a complex one, which we haven't tested and which can change fast with the wavelength. The mean index rises by 0.2996 from 656 to 486 nm, for an Abbe number of 7.0, which doesn't count, since the crystal absorbs at or near those wavelengths.", "Sunlight (AM1.5G) offers 31.5 mA/cm² above the band gap of 1.43 eV, of which a film 500 nm thick on a mirror, with no reflection at its front, absorbs 11.0. With only the radiative loss of a perfect absorber with that gap, a film's efficiency would be 11.2%.", "Spin–orbit coupling, which is left out, narrows the band gap by 0.16 eV, but hardly changes the least direct one."]}, "run_times": {"this_property": ["HSE06 single point (11 atoms, 72 k-points): 9 s on 16 vCPUs (AMD EPYC).", "r²SCAN single point with independent-particle optics (11 atoms, 72 k-points, 77 bands, k·p interpolation between the k-points): 43 s on 4 vCPUs (Intel Xeon).", "r²SCAN single point with independent-particle optics (11 atoms, 72 k-points, 1 k-point for the optics, 16 empty bands): 13 s on 4 vCPUs (Intel Xeon).", "Together these used 6.1 vCPU-minutes."]}}